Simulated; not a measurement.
{"formula": "CaNi3PtB", "space_group": "P6/mmm", "property": "relaxed structure and formation energy", "method": {"name": "r²SCAN", "program": "dft", "known_error": "On alloys and other crystals with few anions or none in our tests, it missed measured formation enthalpies by 0.05 eV per atom and volumes by 1.5% on average. Its competing phases and elements may have used any of our builds. Put on one zero, their energies agreed within 0.13 meV per atom in nine of ten, but about one magnetic run in fifty ended in another state."}, "notes": ["A learned potential took the relaxation's first steps, and DFT finished it. No distortion of lower symmetry was looked for, except any that an order of spins or orbitals brings, so the crystal may be unstable against one.", "The values with spin–orbit coupling rest on a further run, with no atom moved. All the others leave it out.", "The hull is built from a list of measured and predicted phases of these elements, in the same method. Most of those were relaxed by a learned potential and then loosely by DFT, which in a few left the potential's cell as it was.", "In our tests the cohesive energies of 22 transition metals missed by 0.4 eV per atom on average, and a compound carries its elements' errors in proportion.", "The states at the Fermi level are averaged over about 0.1 eV.", "A label such as Ca1 counts that element's sites, in the structure's order.", "Our list of phases has no other structure of this formula, so none was compared."], "structure": {"cell": {"a": 5.094, "c": 6.99}, "sites": [["Ca", "1a", 0, 0, 0], ["Ca", "1b", 0, 0, 0.5], ["Ni", "6i", 0.5, 0, 0.3075], ["Pt", "2c", "1/3", "2/3", 0], ["B", "2d", "1/3", "2/3", 0.5]], "relaxed_in": "r²SCAN", "before_relaxation": {"source": "a calculated one from the Open Quantum Materials Database", "space_group": "P6/mmm", "cell": {"a": 5.136, "c": 7.067}, "sites": [["Ca", "1a", 0, 0, 0], ["Ca", "1b", 0, 0, 0.5], ["Ni", "6i", 0.5, 0, 0.3076], ["Pt", "2c", "1/3", "2/3", 0], ["B", "2d", "1/3", "2/3", 0.5]]}}, "values": {"formation_energy_eV_per_atom": -0.457, "energy_above_hull_meV_per_atom": 47, "cohesive_energy_eV_per_atom": 5.11, "band_gap_eV": 0.0, "states_at_fermi_level_per_eV_per_atom": 0.38, "unenhanced_sommerfeld_coefficient_mJ_per_K2_per_mol_of_atoms": 0.9, "density_g_per_cm3": 8.92, "volume_Å3_per_atom": 13.09, "magnetic_order": "none", "formation_energy_with_spin_orbit_eV_per_atom": -0.451, "band_gap_with_spin_orbit_eV": 0.0, "states_at_fermi_level_with_spin_orbit_per_eV_per_atom": 0.38, "dimensions_of_bonding": 3, "is_polar": false, "nearest_neighbours_Å": {"Ni–B": 1.99, "Ni–Pt": 2.6, "Ca–Ni": 2.88, "Ca–Pt": 2.94}, "neighbours": {"Ca1": "6 Pt at 2.94 Å, 12 Ni at 3.33 Å and 2 Ca at 3.50 Å", "Ca2": "12 Ni at 2.88 Å, 6 B at 2.94 Å and 2 Ca at 3.50 Å", "Ni": "2 B at 1.99 Å (95° apart), 5 Ni (4 at 2.55 and 1 at 2.69 Å), 2 Pt at 2.60 Å and 4 Ca (2 at 2.88 and 2 at 3.33 Å)", "Pt": "6 Ni at 2.60 Å, 3 Ca at 2.94 Å and 3 Pt at 2.94 Å", "B": "6 Ni at 1.99 Å and 3 Ca at 2.94 Å"}, "lowest_mixture_of_other_formulas": [{"formula": "CaNi12B6", "space_group": "R-3m", "share_of_atoms": 0.44, "formation_energy_eV_per_atom": -0.36, "structure_is_from": "the Materials Project"}, {"formula": "Ca2NiPt3", "space_group": "R-3m", "share_of_atoms": 0.306, "formation_energy_eV_per_atom": -0.871, "structure_is_from": "our own calculations"}, {"formula": "Ca3Ni6PtB2", "space_group": "R-3m", "share_of_atoms": 0.167, "formation_energy_eV_per_atom": -0.477, "structure_is_from": "OQMD"}, {"formula": "Ni", "share_of_atoms": 0.088}], "energy_above_that_mixture_meV_per_atom": 47}, "notes_on_the_results": {"notes": ["The formation energy is relative to fcc Ca, ferromagnetic fcc Ni, fcc Pt and α-rhombohedral B.", "No lower state came from starting with parallel spins."]}, "run_times": {"relaxation_and_ground_state": ["The learned potential PET-OMat, first guess at the structure, which DFT may not use (12 atoms): 10 s on 4 vCPUs (AMD EPYC).", "r²SCAN single point, 5 runs (12 atoms): from 9 s (245 k-points, light settings) to 17 s (700 k-points) on 4 vCPUs (AMD EPYC), summing to 68 s.", "r²SCAN relaxation, 2 runs (12 atoms): 9 s (384 k-points, 5 steps) and 11 s (700 k-points, 4 steps) on 16 vCPUs (AMD EPYC).", "r²SCAN single point with band energies (12 atoms, 384 k-points, bands at 146 k-points): 16 s on 16 vCPUs (AMD EPYC).", "r²SCAN single point with density of states (12 atoms, 180 k-points, 1,440-point k-mesh for the density of states): 24 s on 4 vCPUs (AMD EPYC).", "r²SCAN+SOC single point with density of states (12 atoms, 180 k-points, 1,440-point k-mesh for the density of states): 32 s on 16 vCPUs (AMD EPYC).", "Together these used 25 vCPU-minutes."]}}